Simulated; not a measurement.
{"formula": "CuMn3Cl8", "space_group": "C2/m", "property": "band gap", "method": {"name": "HSE06, without phonons or spin–orbit coupling", "program": "dft", "known_error": "In our tests on 44 magnetic insulators of 3d metals, HSE06 missed the measured gap, mostly an edge of absorption, by 0.7 eV on average, and was usually too wide."}, "notes": ["Whether the gap is direct is judged in the zone of the magnetic cell, which is twice as large as the crystal's primitive cell and folds its bands.", "HSE06 can hold up moments and open a false gap in a compound that is really a metal, as many with one d electron or a mixed valence are.", "The remaining notes are on the crystal's structure and ground state.", "r²SCAN binds monovalent Cu in halides too weakly against divalent Cu and the metal, by 0.3 to 0.5 eV for each Cu atom in our tests against measurement. So it makes the real CuCl, CuBr and CuI unstable, and halides with less Cu too stable.", "r²SCAN+U+rVV10 can choose the wrong magnetic order, or give one to a crystal that really has none."], "structure": {"cell": {"a": 12.458, "b": 7.373, "c": 7.222, "beta": 126.66}, "sites": [["Cu", "2a", 0, 0, 0], ["Mn", "2b", 0, 0.5, 0], ["Mn", "4e", 0.25, 0.25, 0], ["Cl", "4i", 0.2288, 0, 0.2291], ["Cl", "4i", 0.247, 0, 0.7579], ["Cl", "8j", 0.0003, 0.2511, 0.7592]], "relaxed_in": "r²SCAN+U+rVV10 (U = 1.7 eV on Mn)", "starting_structure": "a calculated one from the Alexandria database"}, "values": {"band_gap_eV": 1.7, "gap_type": "indirect", "least_direct_gap_eV": 1.8, "sizes_of_the_largest_moments_within_atomic_spheres_μB": {"Mn": 4.49, "Cu": 0.7, "Cl": 0.12}}, "ground_state": {"method": "r²SCAN+U+rVV10", "program": "dft", "energy_above_hull_meV_per_atom": 22, "band_gap_eV": 0.37, "magnetic_order": "antiferromagnetic"}, "run_times": {"this_property": ["HSE06 single point with band energies (24 atoms, 18 k-points, bands at 4 k-points, spin-polarised): 1.7 min on 16 vCPUs (Intel Xeon)."]}}